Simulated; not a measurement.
{"formula": "Sr4Te3", "space_group": "R-3m", "property": "relaxed structure and formation energy", "method": {"name": "r²SCAN+rVV10", "program": "dft", "known_error": "On layered crystals in our tests, it missed measured formation enthalpies by 0.08 eV per atom and volumes by 1.9% on average. Its competing phases and elements may have used any of our builds. Put on one zero, their energies agreed within 0.13 meV per atom in nine of ten, but about one magnetic run in fifty ended in another state."}, "notes": ["A learned potential took the relaxation's first steps, and DFT finished it. No distortion of lower symmetry was looked for, except any that an order of spins or orbitals brings, so the crystal may be unstable against one.", "The values with spin–orbit coupling rest on a further run, with no atom moved. All the others leave it out.", "The hull is built from a list of measured and predicted phases of these elements, in the same method. Most of those were relaxed by a learned potential and then loosely by DFT, which in a few left the potential's cell as it was.", "The states at the Fermi level are averaged over about 0.1 eV.", "A label such as Sr1 counts that element's sites, in the structure's order.", "The formation energy is relative to fcc Sr (ferromagnetic in r²SCAN+rVV10, unlike the real metal; the moments lower that metal by about 8 meV per Sr atom) and trigonal Te.", "Our list of phases has no other structure of this formula, so none was compared."], "caution": "Some of these results are doubtful; see the notes after them.", "structure": {"cell": {"a": 4.645, "c": 45.775}, "sites": [["Sr", "6c", 0, 0, 0.1282], ["Sr", "6c", 0, 0, 0.3757], ["Te", "3a", 0, 0, 0], ["Te", "6c", 0, 0, 0.248]], "relaxed_in": "r²SCAN+rVV10", "before_relaxation": {"source": "a calculated one from the Alexandria database", "space_group": "R-3m", "cell": {"a": 4.681, "c": 45.887}, "sites": [["Sr", "6c", 0, 0, 0.1285], ["Sr", "6c", 0, 0, 0.3758], ["Te", "3a", 0, 0, 0], ["Te", "6c", 0, 0, 0.2476]]}}, "values": {"formation_energy_eV_per_atom": -1.693, "energy_above_hull_meV_per_atom": 56, "cohesive_energy_eV_per_atom": 3.88, "band_gap_eV": 0.0, "states_at_fermi_level_per_eV_per_atom": 0.19, "unenhanced_sommerfeld_coefficient_mJ_per_K2_per_mol_of_atoms": 0.44, "density_g_per_cm3": 4.27, "volume_Å3_per_atom": 40.73, "magnetic_order": "none", "formation_energy_with_spin_orbit_eV_per_atom": -1.686, "band_gap_with_spin_orbit_eV": 0.0, "states_at_fermi_level_with_spin_orbit_per_eV_per_atom": 0.19, "dimensions_of_bonding": 2, "is_polar": false, "nearest_neighbours_Å": {"Sr–Te": 3.31}, "neighbours": {"Sr1": "3 Te at 3.32 Å [SrTe₃, with angles of 89°]", "Sr2": "6 Te (3 at 3.31 and 3 at 3.32 Å) [SrTe₆ octahedron]", "Te1": "6 Sr at 3.31 Å", "Te2": "6 Sr at 3.32 Å"}, "lowest_mixture_of_other_formulas": [{"formula": "SrTe", "space_group": "Fm-3m", "share_of_atoms": 0.857, "formation_energy_eV_per_atom": -2.04, "structure_is_from": "the Materials Project"}, {"formula": "Sr", "share_of_atoms": 0.143}], "energy_above_that_mixture_meV_per_atom": 56}, "notes_on_the_results": {"notes": ["Through its 3 Te, Sr1 shares edges with 3 Sr, and corners with 9 Sr (Sr–Te–Sr 89 to 180°). Through its 6 Te, Sr2 shares edges with 12 Sr, and corners with 6 Sr (Sr–Te–Sr 180°).", "The strongest bonds, judged by their lengths, form layers, and the shortest contact between those is Sr–Sr at 4.43 Å.", "The relaxed crystal is itself among the listed phases, one from Alexandria.", "No moments survive from a start with parallel spins.", "It has no gap, as the valence and conduction bands overlap, by at least 0.25 eV.", "With spin–orbit coupling it has no gap, as the valence and conduction bands overlap by at least 0.25 eV. Without it there is none, as they overlap by at least 0.25 eV. The two overlaps come from different k-points, so a change in them needn't all be the coupling's.", "The Sr–Sr contact of 4.43 Å isn't counted as a bond, but is at most 5% longer than the bonds in Sr metal, so the crystal's bonding may well be three-dimensional after all."]}, "run_times": {"relaxation_and_ground_state": ["The learned potential PET-MAD, first guess at the structure, which DFT may not use (7 atoms): 13 s on 4 vCPUs (Intel Xeon).", "r²SCAN+rVV10 single point, 3 runs (7 atoms, 49 k-points): from 5 s (light settings) to 19 s (spin-polarised) on 4 vCPUs (AMD EPYC), summing to 34 s.", "r²SCAN+rVV10 relaxation, 3 runs (7 atoms): from 8 s (100 k-points, 6 steps) to 12 s (392 k-points, 3 steps) on 16 vCPUs (AMD EPYC), summing to 28 s.", "r²SCAN+rVV10 single point with band energies, 2 runs (7 atoms, 169 k-points): 11 s (bands at 88 k-points) and 35 s (bands at 316 k-points) on 16 vCPUs.", "r²SCAN+rVV10 single point with band energies, 2 runs (7 atoms, 169 k-points): 12 s (bands at 35 k-points) and 15 s (bands at 15 k-points) on 4 vCPUs (AMD EPYC).", "r²SCAN+rVV10 single point with density of states (7 atoms, 100 k-points, 800-point k-mesh for the density of states): 11 s on 16 vCPUs (AMD EPYC).", "r²SCAN+rVV10+SOC single point with density of states (7 atoms, 100 k-points, 800-point k-mesh for the density of states): 72 s on 16 vCPUs (AMD EPYC).", "r²SCAN+rVV10+SOC single point with band energies (7 atoms, 100 k-points, bands at 11 k-points): 9 s on 16 vCPUs (AMD EPYC).", "Together these used 49 vCPU-minutes."]}}